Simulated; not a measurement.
{"formula": "Ba2MnInTe5", "space_group": "Cmc2_1", "property": "band gap", "method": {"name": "HSE06, without phonons or spin–orbit coupling", "program": "dft", "known_error": "In our tests HSE06 and r²SCAN disagreed on which magnets are half-metals, as on Co₂MnSi and Co₂FeSi, and we have no test of one spin's gap against measurement."}, "notes": ["HSE06 exaggerates a metal's splitting of the spins, and can make a half-metal of one that really has no such gap, or no moments.", "The calculation keeps the crystal's symmetry, so it could miss a gap that needs orbitals or charges to order, or atoms to pair.", "The remaining notes are on the crystal's structure and ground state.", "r²SCAN+rVV10 can give a metal moments that are too large, or that the real one lacks, and can choose the wrong order."], "structure": {"cell": {"a": 4.431, "b": 20.87, "c": 13.639}, "sites": [["Ba", "4a", 0, 0.1169, 0], ["Ba", "4a", 0, 0.1241, 0.3787], ["Mn", "4a", 0, 0.2294, 0.6587], ["In", "4a", 0, 0.4341, 0.2315], ["Te", "4a", 0, 0.043, 0.6144], ["Te", "4a", 0, 0.2833, 0.0286], ["Te", "4a", 0, 0.3006, 0.2881], ["Te", "4a", 0, 0.3584, 0.6867], ["Te", "4a", 0, 0.4957, 0.4085]], "relaxed_in": "r²SCAN+rVV10", "starting_structure": "a calculated one from the Alexandria database"}, "values": {"band_gap_eV": 0.0, "gap_of_one_spin_eV": 1.72}, "ground_state": {"method": "r²SCAN+rVV10", "program": "dft", "energy_above_hull_meV_per_atom": 71, "band_gap_eV": 0.0, "band_gap_with_spin_orbit_eV": 0.0, "magnetic_order": "ferromagnetic"}, "notes_on_the_results": {"notes": ["The valence and conduction bands overlap, by at least 0.36 eV.", "It is a half-metal in HSE06: the minority spin has a gap of 1.72 eV, with the Fermi level about 0.1 eV above the gap's lower edge.", "In r²SCAN+rVV10 it isn't a half-metal."]}, "run_times": {"this_property": ["HSE06 single point with band energies, 2 runs (18 atoms, 24 k-points, bands at 11 k-points, spin-polarised): 2.4 to 2.5 min each on 32 vCPUs (AMD EPYC).", "PBEsol+U single point, 2 runs (18 atoms, 10 k-points, spin-polarised): 25 s each on 4 vCPUs (AMD EPYC).", "PBEsol+U search for the lowest filling of the orbitals (18 atoms, 10 k-points, spin-polarised, light settings): 48 s on 4 vCPUs (AMD EPYC).", "Together these used 2.7 vCPU-hours."]}}